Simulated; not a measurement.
{"formula": "MnO(SO4)", "space_group": "C2/c", "property": "altermagnetism and spin splitting", "method": {"name": "r²SCAN+U (U = 1.7 eV on Mn)", "program": "dft", "known_error": "Its classing of a given order agreed with a second analysis for all 137 antiferromagnets in our tests, so it is as sure as the calculated order and structure."}, "notes": ["The remaining notes are on the crystal's structure and ground state.", "In our tests on oxides, the gap in r²SCAN with a U missed measured ones by 0.5 eV on average, and was about as often too wide as too narrow.", "r²SCAN+U can choose the wrong magnetic order, or give one to a crystal that really has none."], "values": {"is_altermagnet": false, "largest_spin_moment_within_a_sphere_μB": 2.27, "best_other_order_less_best_altermagnet_meV_per_magnetic_atom": -1.3}, "structure": {"cell": {"a": 6.458, "b": 7.875, "c": 6.728, "beta": 115.14}, "sites": [["Mn", "4a", 0, 0, 0], ["S", "4e", 0, 0.3281, 0.25], ["O", "4e", 0, 0.9254, 0.25], ["O", "8f", 0.0991, 0.2229, 0.1295], ["O", "8f", 0.1797, 0.4382, 0.4079]], "relaxed_in": "r²SCAN+U (U = 1.7 eV on Mn)", "starting_structure": "a calculated one from the Alexandria database"}, "ground_state": {"method": "r²SCAN+U", "program": "dft", "energy_above_hull_meV_per_atom": 105, "magnetic_order": "antiferromagnetic"}, "notes_on_the_results": {"notes": ["In the calculated order, spins are opposed in all of the Mn–Mn pairs at 3.36 Å. The real crystal's pattern can be another.", "It isn't an altermagnet, since a translation takes one spin's atoms to the other's, which makes the two spins' bands the same at every k-point. Of the orders that were searched, the best altermagnet lies 1.3 meV per Mn higher. That compares the best order of each sort on the structure and k-points of the search's rougher runs, and so leaves out what each gains by relaxing.", "The remaining notes are on the crystal's structure and ground state.", "Another structure of this formula, one from the Materials Project in space group P-1, lies 10 meV per atom below the crystal."]}}